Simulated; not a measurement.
{"step": "SiF2I* → SiFI* + F*", "face": "CsCl-type RuSi(110)", "about": "Part of a network of reactions for the thermal atomic layer deposition of RuSi on itself. The slab was cut from the crystal at rev-vdW-DF2's lattice (a = 2.931 Å), and is 6.3 Å thick, with its lowest 50% of atoms held and Ru and Si outermost. In rev-vdW-DF2 it had the lowest surface energy of 8 endings of 5 low-index faces that aren't polar, each in its smallest cell, at chemical potentials midway between those of the film's equilibria with its two neighbouring solids. In rev-vdW-DF2's tests of this slab with Cl, CO and an adatom, a finer k-mesh than the energies' moved an energy of adsorption by up to 0.03 eV (1.5%), a wider cell (where the site was the same) by 0.02 eV (1.1%), and more held layers by 0.04 eV (2.2%), where the percentages are of those energies' mean size. The film is taken to be this form of the crystal, though it may grow in another, or be amorphous.", "method": "Plane-wave PAW DFT in our DFT code. rev-vdW-DF2 made the structures and vibrations, from starts that learned potentials proposed, and r²SCAN+rVV10, optB88-vdW and RPBE are single points on those structures. optB88-vdW is close kin to rev-vdW-DF2, so their agreement shows little, and RPBE has no dispersion, so it binds large fragments too weakly. A star marks what is adsorbed. Each fragment is alone in its cell on a clean face, where a film that grows is crowded and rough. Energies are electronic, with no zero-point energy unless they say so. The slab is Ru32Si32, with its lowest 32 atoms held, in a cell of 0.97 nm² by 22.5 Å, with a dipole correction. Its k-mesh is 2×2 shifted for structures and 3×3 for energies, which are extrapolated from a Gaussian smearing of 0.2 eV. Each energy had a search for lower electronic states. rev-vdW-DF2's also tested for a magnet, and the other methods have spin only where it found one. Wavenumbers are with the slab held still, so by the reduced mass the stretch of a bond to one of its atoms is too low, by up to about half where that atom is much the lighter. Reactants and products are each at their lowest found, and apart, from runs that aren't among those timed here. Atoms count as bonded within 1.22 times the sum of their covalent radii plus 0.1 Å, and hollows of different stacking aren't told apart.", "search": "The learned potential PET-MAD began 18 scans and 40 guesses with the bonds half made, and refined the lowest, which it also tried at 24 other places. Another learned potential climbed from 32 copies of the lowest tops. DFT tried 3 of the lowest paths, and a lower one may exist. Moves between sites and conformers are taken to be faster than the step. One calculator jumped between all these structures, which is the likely cause of any warning on its trajectory's energy.", "known_errors": ["Against 15 barriers of small molecules on Ru, Rh, Ir and NiAl, derived from measurements (three are those of functionals that match molecular beams, one of them RPBE), the mean absolute error was 0.41 eV (46% of the mean size) in rev-vdW-DF2, 0.50 (55%) in r²SCAN+rVV10, 0.35 (39%) in optB88-vdW and 0.16 (18%) in RPBE. On average rev-vdW-DF2 put the 7 from the gas 0.56 eV (77%) too low, the 5 splittings on the surface 0.29 eV (31%) too low and the 3 recombinations 0.28 eV (22%) too high. In rev-vdW-DF2, 29 differences between them of over 0.2 eV (0.87 on average) were 58% off, and 86% had the right sign. So rev-vdW-DF2 missed our pass mark (0.2 eV and 25%, with differences under 50% off and 85% right in sign). RPBE met it. Trends between faces are barely tested. No measured case had a halogen, a precursor or a large ligand, or was on Mo or a silicide.", "A random 162 steps were searched again on PET-MAD alone, about three times as hard and from another seed. In rev-vdW-DF2 its top was over 0.1 eV lower (about 14% of a typical barrier) in 24, and that much higher in 11. Only 10 of the lower ones were converged saddles that lead to the products, and those were at most 0.5 eV lower.", "As a test of the program alone, VASP made r²SCAN+rVV10 single points on the same structures for 1099 steps of smaller fragments without spin. Its barriers differed from our DFT code's by a mean 0.004 eV (0.6% of their mean size), and by at most 0.03."], "outcome": "The top is a saddle that was converged on DFT's forces, with a negative curvature along its mode. DFT relaxations from its two sides gave the structures before and after it. Those could stop at 0.05 eV/Å, so either may be a shelf and no true minimum.", "top_above_the_reactants_eV": {"rev-vdW-DF2": 1.21, "r²SCAN+rVV10": 1.41, "optB88-vdW": 1.14, "RPBE": 1.25, "range": "0.27 eV, 22% of their mean size (0.27 eV without RPBE)"}, "reaction_energy_eV": {"rev-vdW-DF2": 1.04, "r²SCAN+rVV10": 1.19, "optB88-vdW": 0.93, "RPBE": 0.89, "range": "0.30 eV, 30% of their mean size (0.26 eV without RPBE)", "signs": "agree"}, "rates": {"about": "By transition-state theory, at kT/h over the highest in free energy of the top and the two sides, with no tunnelling, diffusion or count of equivalent paths. Where two fragments meet, a constant is per site, and is to be multiplied by both coverages. The adsorbate's atoms vibrate harmonically on a rigid slab, with imaginary modes and those under 50 cm⁻¹ raised to that, which understates the entropy of what is loosely bound.", "°C": [200, 300, 400], "forward": {"rev-vdW-DF2_zero_point_change_to_the_top_eV": -0.03, "rev-vdW-DF2_prefactor_over_the_top_at_300_°C_per_s": "3.9e+12", "log10_rate_constant_per_s": {"rev-vdW-DF2": [0.1, 2.3, 3.8], "r²SCAN+rVV10": [-2.1, 0.5, 2.3], "optB88-vdW": [0.8, 2.9, 4.3], "RPBE": [-0.5, 1.9, 3.5], "range": [2.9, 2.4, 2.0], "range_without_RPBE": [2.9, 2.4, 2.0]}}, "backward": {"rev-vdW-DF2_zero_point_change_to_the_top_eV": -0.01, "rev-vdW-DF2_prefactor_over_the_top_at_300_°C_per_s": "3.2e+12", "log10_rate_constant_per_s": {"rev-vdW-DF2": [10.9, 11.2, 11.4], "r²SCAN+rVV10": [10.3, 10.7, 11.0], "optB88-vdW": [10.5, 10.8, 11.1], "RPBE": [8.7, 9.4, 9.9], "range": [2.2, 1.8, 1.5], "range_without_RPBE": [0.6, 0.5, 0.4]}}}, "in_rev-vdW-DF2": {"apart": {"SiF2I*": "Si to 1 Ru; I to 1 Ru", "F*": "F to 1 Si", "SiFI*": "Si to 2 Ru and 2 Si"}, "along_the_path": {"before": {"eV_against_the_top_on_the_structures_mesh": -1.24, "parting_F1–Si2_Å": 1.61, "bonded": "Si to 1 Ru; I to 1 Ru"}, "top": {"eV_against_the_top_on_the_structures_mesh": 0.0, "parting_F1–Si2_Å": 2.34, "bonded": "F to 1 Si; Si to 1 Ru; I to 1 Ru"}, "after": {"eV_against_the_top_on_the_structures_mesh": -0.14, "parting_F1–Si2_Å": 3.69, "bonded": "F to 1 Si; Si to 1 Ru and 1 Si; I to 1 Ru"}}, "at_the_top": {"bonds_to_the_slab_Å": {"F1–Si(s)": [1.74], "Si2–Ru(s)": [2.23], "I4–Ru(s)": [2.88]}, "own_bonds_Å": {"Si2–F3": 1.6, "Si2–I4": 2.57}, "bader_charge_e": -0.4, "bader_charges_e": {"F1": -0.88, "Si2": 1.62, "F3": -0.84, "I4": -0.3}, "work_function_eV": {"clean": 5.14, "with_it": 4.99}, "d_band_centre_of_the_bonded_atoms_when_clean_eV": -1.33, "largest_move_of_a_slab_atom_Å": 0.57, "wavenumbers_cm-1": "140i 38 54 85 87 136 155 191 233 354 460 877", "structure_Å": "F1 0.00 0.00 2.28; Si2 -0.76 2.21 2.17; F3 -1.55 1.89 3.52; I4 0.81 4.14 2.82; Si(s) 0.01 -0.26 0.56; Ru(s) -0.89 2.09 -0.06; Ru(s) 0.80 4.50 -0.04"}}, "run_times": ["a search for a fragment's poses with the learned potential PET-MAD (68 atoms): 301 s on 16 vCPUs (Intel Xeon).", "a search for a step's saddles with the learned potential PET-MAD (68 atoms): 812 s on 16 vCPUs (AMD EPYC).", "rev-vdW-DF2 search for a saddle and its ends in our DFT code, with the learned potential PET-MAD choosing the steps, 2 runs (68 atoms): 326 to 506 s each on 16 vCPUs (AMD EPYC).", "rev-vdW-DF2 relaxation of a slab in our DFT code (64 atoms): 22 s on 16 vCPUs (AMD EPYC).", "rev-vdW-DF2 single point on a slab in our DFT code, with a search for lower electronic states, 3 runs (64 to 68 atoms): 13 to 229 s each on 16 vCPUs (AMD EPYC, Intel Xeon).", "r²SCAN+rVV10 single point on a slab in our DFT code, with a search for lower electronic states, 2 runs (64 to 68 atoms): 57 to 78 s each on 16 vCPUs (AMD EPYC).", "optB88-vdW single point on a slab in our DFT code, with a search for lower electronic states, 2 runs (64 to 68 atoms): 25 to 41 s each on 16 vCPUs (AMD EPYC, Intel Xeon).", "RPBE single point on a slab in our DFT code, with a search for lower electronic states, 2 runs (64 to 68 atoms): 15 to 65 s each on 16 vCPUs (AMD EPYC, Intel Xeon).", "searches for saddles and their ends with a learned potential, and not DFT (68 atoms): 17 s on one shared H100.", "rev-vdW-DF2 force constants of an adsorbate by finite differences in our DFT code (68 atoms): 202 s on 16 vCPUs (AMD EPYC)."]}